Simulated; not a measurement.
{"formula": "GdVO4", "space_group": "P4/nbm", "property": "lattice thermal conductivity", "of": {"temperature_K": 300}, "method": {"name": "the phonons' Boltzmann equation with three-phonon, four-phonon and isotope scattering but none by spins, and wave-like tunnelling between branches, on forces from r²SCAN", "program": "The DFT code, phono3py 4.13 and FourPhonon 1.3, with our own scripts for the force constants", "known_error": "In our test of r²SCAN near 300 K on 44 crystals that are bonded in three dimensions, it lay typically 13% above single crystals' measured values and 50% above polycrystals', and one in ten was off by a factor of 2. None of those was a metal or a magnet, or held hydrogen."}, "notes": ["The crystal is taken as perfectly ordered, and any mixing of its elements on one kind of site, as in a solid solution, would usually lower the conductivity, and greatly if their masses differ widely.", "The conductivity is a mean over directions, for the perfect lattice as it is at 0 K, whether or not that survives to this temperature.", "The force constants were fitted to the forces in 76 randomly displaced supercells, with Born charges found by perturbation theory with PBEsol+U, on the crystal as relaxed in that, with a U of 2.4 eV on V.", "The forces are those of the antiferromagnetic state that was calculated, at 0 K. Heat that the spins carry is left out, and so is their scattering of phonons. That scattering would lower the lattice's part, above all where the spins are disordered. In our test at 300 K, MnF₂, MnO and MnTe, and NiO and Fe₂O₃ with a U, came out at 0.7 to 1.4 times their measured conductivities, but Cr₂O₃ at 3.4 times.", "The strongest bonds set the cubic forces' share, which says little of a loosely held atom.", "The carriers' medians are weighted by the heat that each mode carries, and that of the free path needn't be the product of the other two. These medians follow whichever modes still carry the heat, so more scattering can raise them.", "Branches are counted from the lowest at each wavevector.", "The phonons' mesh has 729 wavevectors, and a listed mode's share of the heat is that of all its equivalent wavevectors together. The modes nearest Γ also stand for the longer waves that the mesh misses, so their shares, and those of the lowest frequencies, depend on the mesh.", "Tunnelling between branches is in the conductivity, and is left out of the shares of the heat and of the medians.", "The heat capacity and the diffusivity too are the vibrations' alone.", "Wavevectors q are in the reciprocal axes of the conventional cell.", "The remaining notes are on the crystal's structure and ground state.", "The gap in r²SCAN is typically 20 to 30% too narrow, by our tests.", "r²SCAN can choose the wrong magnetic order, or give one to a crystal that really has none."], "values": {"conductivity_W_per_m_K": 6.6, "conductivity_by_axis_W_per_m_K": {"a": 6.1, "b": 6.1, "c": 7.6}, "isotopically_pure_conductivity_W_per_m_K": 6.6, "conductivity_in_100_nm_grains_W_per_m_K": 4.7, "conductivity_by_axis_within_one_100_nm_grain_W_per_m_K": {"a": 4.7, "b": 4.7, "c": 4.9}, "frequency_below_which_heat_is_carried_in_100_nm_grains_cm-1": {"50%": 93, "90%": 361}, "percent_of_heat_by_the_lowest_three_branches_in_100_nm_grains": 58, "lattice_thermal_diffusivity_mm2_per_s": 2.6, "isochoric_heat_capacity_MJ_per_m3_K": 2.57, "heat_carriers": {"median_free_path_nm": 27, "median_speed_km_per_s": 2.9, "median_lifetime_ps": 7.1, "percent_of_heat_capacity_that_carries_half_the_heat": 1.2}, "frequency_below_which_heat_is_carried_cm-1": {"50%": 74, "90%": 302}, "percent_of_heat_by_frequency_cm-1": {"0 to 50": 27, "50 to 100": 40, "100 to 150": 13, "150 to 200": 3, "200 to 250": 4, "250 to 300": 3, "300 to 350": 2, "350 to 400": 2, "400 to 450": 2, "over 450": 3}, "percent_of_heat_by_branch": {"1": 22, "2": 25, "3": 22, "4": 5, "5": 4, "6": 2, "7 to 36": 20}, "modes_that_carry_the_most_heat": [{"branch": 3, "at": "q = (0, 0, 1/9)", "equivalent_wavevectors": 2, "frequency_cm-1": 51, "speed_km_per_s": 6.4, "lifetime_ps": 38, "percent_of_heat": 4.1}, {"branch": 1, "at": "q = (1/9, 0, 1/9)", "equivalent_wavevectors": 8, "frequency_cm-1": 33, "speed_km_per_s": 3.1, "lifetime_ps": 45, "percent_of_heat": 3.5}, {"branch": 3, "at": "q = (1/9, 0, 1/9)", "equivalent_wavevectors": 8, "frequency_cm-1": 64, "speed_km_per_s": 5.8, "lifetime_ps": 12, "percent_of_heat": 3.3}, {"branch": 2, "at": "q = (1/9, 0, 1/9)", "equivalent_wavevectors": 8, "frequency_cm-1": 34, "speed_km_per_s": 3.4, "lifetime_ps": 31, "percent_of_heat": 3.0}, {"branch": 3, "at": "q = (1/9, 0, 0)", "equivalent_wavevectors": 4, "frequency_cm-1": 38, "speed_km_per_s": 5.6, "lifetime_ps": 22, "percent_of_heat": 2.9}, {"branch": 2, "at": "q = (1/9, 1/9, 1/9)", "equivalent_wavevectors": 8, "frequency_cm-1": 38, "speed_km_per_s": 2.9, "lifetime_ps": 46, "percent_of_heat": 2.7}, {"branch": 2, "at": "q = (1/9, 0, 0)", "equivalent_wavevectors": 4, "frequency_cm-1": 23, "speed_km_per_s": 3.3, "lifetime_ps": 54, "percent_of_heat": 2.6}, {"branch": 3, "at": "q = (1/9, 1/9, 1/9)", "equivalent_wavevectors": 8, "frequency_cm-1": 75, "speed_km_per_s": 5.7, "lifetime_ps": 7.9, "percent_of_heat": 1.9}], "heat_capacity_weighted_anharmonic_linewidth_percent_of_frequency": 2.3, "cubic_forces_at_classical_thermal_displacements_percent_of_harmonic": 15, "four_phonon_percent_of_heat_carrying_phonons_scattering": 3, "tunnelling_percent_of_conductivity": 5}, "measured": ["Measured on GdVO4 (zircon, I41/amd): thermal conductivity 12.3 W/(m K) (single crystal, along c, 300 K, undoped).", "Measured on GdVO4 (I41/amd): thermal conductivity 8.5 W/(m K) (in the basal plane, 295 K, quasi-one-dimensional flash method).", "Measured on GdVO4 (I41/amd): thermal conductivity 9.5 W/(m K) (single crystal, along c, undoped, approximate literature average).", "Measured on GdVO4 (I41/amd): thermal conductivity 12.3 W/(m K) (along c, 300 K, steady-state longitudinal heat flow)."], "structure": {"origin_choice": 2, "cell": {"a": 5.521, "c": 4.753}, "sites": [["Gd", "2a", 0.25, 0.25, 0], ["V", "2d", 0.75, 0.25, 0.5], ["O", "8m", 0.0815, 0.9185, 0.2641]], "relaxed_in": "r²SCAN", "starting_structure": "a calculated one from the Open Quantum Materials Database"}, "ground_state": {"method": "r²SCAN", "program": "dft", "energy_above_hull_meV_per_atom": 75, "magnetic_order": "antiferromagnetic"}, "notes_on_the_results": {"notes": ["The conductivity would be 3% higher without four-phonon scattering, and 1% lower in the relaxation-time approximation.", "Our own correction for the longest sound waves, which phono3py's mesh samples poorly, gives 12% of the conductivity.", "The grains' walls are taken to scatter every phonon. The conductivity in grains includes 0.35 W/(m K) of tunnelling, which was calculated again with the walls' scattering added to the modes' widths. The values by axis within one grain include tunnelling.", "Tunnelling isn't calculated again for the mean values without four-phonon scattering and with one isotope of each element, but is held at 0.35 W/(m K).", "By the fitted force constants, the lowest optical mode at Γ is 104 cm⁻¹, moving the atoms mostly along c, with 99% of its kinetic energy on Gd; and the lowest mode of the waves that double the cell, at A, is 56 cm⁻¹, with 46% of its kinetic energy on Gd, 34% on V and 20% on O. A mode can be low because its atoms are heavy, so these shares needn't show which atom is held most loosely.", "A separate calculation of its harmonic spectrum, by frozen waves, found no imaginary mode at its own wavevectors.", "The remaining notes are on the crystal's structure and ground state.", "The crystal's relaxation began in space group P2/c with 12 atoms in the primitive cell, and ended within 0.03 Å of the higher symmetry of space group P4/nbm.", "The crystal lies 75 meV per atom above another structure of this formula, a measured one (COD 1527824) in space group I4_1/amd."]}, "run_times": {"this_property": ["Drawing of randomly displaced supercells: 1 s on 4 vCPUs (Intel Xeon).", "r²SCAN single point, 64 runs (spin-polarised): from 10 s (36 atoms, 9 k-points) to 63 s (60 atoms, 12 k-points) on 16 vCPUs, summing to 25 min.", "r²SCAN single point, 16 runs (spin-polarised): from 30 s (36 atoms, 6 k-points) to 43 s (36 atoms, 2×2×2 k-mesh) on 4 vCPUs (Intel Xeon), summing to 11 min.", "PBEsol+U single point (12 atoms, 60 k-points, spin-polarised): 12 s on 4 vCPUs (Intel Xeon).", "PBEsol+U relaxation (12 atoms, 60 k-points, spin-polarised, 7 steps): 34 s on 4 vCPUs (Intel Xeon).", "PBEsol+U relaxation (12 atoms, 250 k-points, spin-polarised, 2 steps): 18 s on 16 vCPUs (Intel Xeon).", "PBEsol+U single point with band energies (12 atoms, 250 k-points, bands at 133 k-points, spin-polarised): 33 s on 16 vCPUs (Intel Xeon).", "PBEsol+U single point with band energies (12 atoms, 250 k-points, bands at 15 k-points, spin-polarised): 44 s on 4 vCPUs (Intel Xeon).", "PBEsol+U DFPT permittivity and Born charges with their ground state (12 atoms, 96 k-points, further k-points of its own for the field's response, spin-polarised): 44 s on 16 vCPUs (Intel Xeon).", "phono3py and FourPhonon, phonon Boltzmann transport with three-phonon scattering and randomly sampled four-phonon processes, after a fit of force constants to given forces (12 atoms, 729 three-phonon q-points): 2.6 min on 16 vCPUs (Intel Xeon).", "Together these used 8.7 vCPU-hours."]}}